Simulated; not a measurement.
{"formula": "Pd2CuBi", "space_group": "P4/mmm", "property": "orbital make-up of the electronic states", "method": {"name": "r²SCAN, with Löwdin's projections of the states", "program": "our DFT code", "known_error": "In our tests on 61 crystals, our DFT code and VASP agreed within 0.05 eV on a centre and 1 point on a share nine times in ten, but another choice of orbitals often changes a share by 10 to 60% of itself, and typically moves a centre by 0.1 eV, or by 0.3 for an early metal's d and 0.7 for a metal's p."}, "notes": ["Our DFT code projects the states on free atoms' orbitals, made orthogonal by Löwdin's method, and our own script averages over energy, so counts and shares are approximate.", "A shell's centre is the mean energy of the middle 80% of its filled states, over all its element's atoms, and its marks are the means around their 10% and 90% points. Its count includes its share of the bonds, so a formally empty shell has one too.", "Energies are from the Fermi level, and states are counted down to −12 eV, or −17 for Bi 6s and Bi 6p. A shell may have gaps between its marks, so its centre is a mean and needn't be a level. Weight in a distant band can pull a mark far out, and the centre too.", "Densities of states are of both spins, and are converged to about 5%, except beside narrow peaks and in dips. Those at the Fermi level are averaged over about 0.1 eV, so beside a steep edge they take in its tail.", "The rest of the states lies in shells that aren't named, such as most elements' outer s, or in no orbital, as between the atoms. Most metals' empty p shells aren't projected on, so their neighbours' counts and shares take in part of that weight.", "These states are calculated without spin–orbit coupling, which would split Bi 6p."], "structure": {"cell": {"a": 3.239, "c": 6.492}, "sites": [["Pd", "2g", 0, 0, 0.2124], ["Cu", "1c", 0.5, 0.5, 0], ["Bi", "1d", 0.5, 0.5, 0.5]], "relaxed_in": "r²SCAN", "starting_structure": "a calculated one from the Alexandria database"}, "values": {"filled_shells": {"Pd 4d": {"electrons_per_atom": 9.4, "centre_eV": -2.69, "lower_mark_eV": -4.4, "upper_mark_eV": -1.1}, "Cu 3d": {"electrons_per_atom": 9.8, "centre_eV": -2.06, "lower_mark_eV": -3.6, "upper_mark_eV": -1.1}, "Bi 6s": {"electrons_per_atom": 1.8, "centre_eV": -10.63, "lower_mark_eV": -13.1, "upper_mark_eV": -2.0}, "Bi 6p": {"electrons_per_atom": 3.0, "centre_eV": -3.91, "lower_mark_eV": -7.2, "upper_mark_eV": -0.7}}, "states_at_the_fermi_level_per_eV_per_atom": 0.33, "mean_states_per_eV_per_atom_in_ranges_from_the_fermi_level": {"−1.5 to 0 eV": 1.23, "−0.3 to 0 eV": 0.43, "0 to 0.3 eV": 0.31, "0 to 1.5 eV": 0.31}, "shares_at_the_fermi_level_percent": {"Pd 4d": 36, "Bi 6p": 26, "Cu 3d": 10, "Bi 6s": 5, "the rest": 23}, "states_at_the_fermi_level_per_eV_per_atom_of_its_element": {"Pd 4d": 0.23, "Cu 3d": 0.13, "Bi 6s": 0.068, "Bi 6p": 0.34}}, "ground_state": {"method": "r²SCAN", "program": "our DFT code", "energy_above_hull_meV_per_atom": 135, "magnetic_order": "none"}, "notes_on_the_results": {"notes": ["Within 1.5 eV of the Fermi level the density of states, per eV and atom and averaged over about 0.1 eV, is highest (3.32) at the lower end of that range. Within 1.5 eV of the Fermi level it is lowest (0.28) at +0.40 eV."]}, "run_times": {"this_property": ["Our DFT code, r²SCAN single point with density of states (4 atoms, 726 k-points, 4,000-point k-mesh for the density of states): 49 s on 4 vCPUs (Intel Xeon)."]}}